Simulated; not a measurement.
{"formula": "La2YAuTe5", "space_group": "Cmc2_1", "property": "Bader charges", "method": {"name": "r²SCAN+rVV10, with Bader's analysis of the density", "program": "our DFT code", "known_error": "In our tests on over 100 crystals, our DFT code's and VASP's mean charges of an element differed by 0.01 e in the median, and by about 0.3 e at most, in perchlorates, where our DFT code's match a calculation with all the electrons."}, "notes": ["Sites are numbered by element in the order of the structure's list, and are given only where an element's atoms differ by 0.05 e or more.", "A Bader charge is not an oxidation state: in a salt it's usually smaller, and in an alloy it also counts how the atoms share the space.", "Our own script averages the atoms' charges, and gives any maximum of the density on a bond between two like atoms of a non-metal or metalloid to those atoms.", "The values leave out spin–orbit coupling.", "The remaining notes are on the crystal's structure and ground state.", "The ground state's band edges weren't searched for again with spin–orbit coupling, so its gap with that may be too wide. The ground state's two gaps alone don't show whether spin–orbit coupling has inverted the bands.", "Without spin–orbit coupling, a narrow gap in r²SCAN+rVV10 of a compound of Sb, Te, Hg or Tl can be too wide as well as too narrow."], "values": {"mean_charges_e": {"La": 1.72, "Y": 1.81, "Au": -0.47, "Te": -0.96}, "charges_of_unlike_sites_e": {"Te1": -0.53, "Te2": -1.18, "Te3": -0.98, "Te4": -1.21, "Te5": -0.88}, "mean_basin_volumes_Å3": {"La": 23.6, "Y": 15.8, "Au": 25.6, "Te": 37.7}}, "structure": {"cell": {"a": 4.397, "b": 19.082, "c": 13.211}, "sites": [["La", "4a", 0, 0.1141, 0], ["La", "4a", 0, 0.1225, 0.378], ["Y", "4a", 0, 0.1889, 0.6788], ["Au", "4a", 0, 0.4278, 0.2328], ["Te", "4a", 0, 0.0386, 0.6217], ["Te", "4a", 0, 0.2904, 0.0184], ["Te", "4a", 0, 0.3043, 0.3454], ["Te", "4a", 0, 0.3533, 0.687], ["Te", "4a", 0, 0.4996, 0.9134]], "relaxed_in": "r²SCAN+rVV10", "starting_structure": "a calculated one from the Alexandria database"}, "ground_state": {"method": "r²SCAN+rVV10", "program": "our DFT code", "energy_above_hull_meV_per_atom": 30, "magnetic_order": "none"}, "run_times": {"this_property": ["Our DFT code, r²SCAN+rVV10 single point with Bader charges (18 atoms, 80 k-points): 37 s on 16 vCPUs (AMD EPYC)."]}}